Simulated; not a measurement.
{"formula": "C6H12F6O8S4Sr", "space_group": "C2/c", "property": "electric field gradients and quadrupole couplings", "method": {"name": "r²SCAN+rVV10", "program": "dft", "known_error": "In our tests on 74 crystals, 83 quadrupole couplings of various elements lay typically 10% from the measured ones, and within 25% four times in five, though small ones can be far off."}, "notes": ["The gradients are for atoms at rest. Vzz is the tensor's principal value of largest size. A coupling is the size of eQVzz/h, for the isotope's tabulated quadrupole moment Q (Stone, IAEA, INDC(NDS)-0833, 2021). A site's number counts its element's sites in the structure's order.", "Our tests had no ²H. Where water or a CH₃, NH₃ or NH₄ group turns, a measured coupling is an average, and can be far smaller.", "The remaining notes are on the crystal's structure and ground state.", "The gap in r²SCAN+rVV10 is typically 20 to 30% too narrow, by our tests."], "caution": "The crystal's structure or ground state is in some doubt; see the notes after the results.", "structure": {"cell": {"a": 19.168, "b": 11.027, "c": 8.392, "beta": 112.03}, "sites": [["Sr", "4e", 0, 0.0114, 0.25], ["H", "8f", 0.092, 0.3111, 0.6635], ["H", "8f", 0.1077, 0.2889, 0.4676], ["H", "8f", 0.1816, 0.1163, 0.4138], ["H", "8f", 0.1843, 0.3338, 0.6628], ["H", "8f", 0.2243, 0.0026, 0.0664], ["H", "8f", 0.2379, 0.3521, 0.3957], ["C", "8f", 0.1036, 0.388, 0.0491], ["C", "8f", 0.1321, 0.2825, 0.6075], ["C", "8f", 0.2111, 0.0937, 0.549], ["O", "8f", 0.063, 0.1999, 0.1807], ["O", "8f", 0.073, 0.1781, 0.8995], ["O", "8f", 0.0795, 0.059, 0.5741], ["O", "8f", 0.187, 0.1956, 0.1605], ["S", "8f", 0.1075, 0.2213, 0.0756], ["S", "8f", 0.1534, 0.1274, 0.6678], ["F", "8f", 0.0385, 0.4229, 0.9293], ["F", "8f", 0.1113, 0.4422, 0.1975], ["F", "8f", 0.1595, 0.4259, 1.0025]], "relaxed_in": "r²SCAN+rVV10", "starting_structure": "a measured one from the Crystallography Open Database"}, "values": {"sites": {"Sr": {"Vzz_1e21_V_per_m2": 4.84, "asymmetry": 0.01, "isotope": "87Sr", "quadrupole_coupling_size_MHz": 35.7, "highest_NQR_line_MHz": 5.95}, "H1": {"Vzz_1e21_V_per_m2": 2.79, "asymmetry": 0.03, "isotope": "2H", "quadrupole_coupling_size_MHz": 0.193, "highest_NQR_line_MHz": 0.146}, "H2": {"Vzz_1e21_V_per_m2": 2.7, "asymmetry": 0.03, "isotope": "2H", "quadrupole_coupling_size_MHz": 0.187, "highest_NQR_line_MHz": 0.142}, "H3": {"Vzz_1e21_V_per_m2": 2.73, "asymmetry": 0.02, "isotope": "2H", "quadrupole_coupling_size_MHz": 0.188, "highest_NQR_line_MHz": 0.142}, "H4": {"Vzz_1e21_V_per_m2": 2.75, "asymmetry": 0.03, "isotope": "2H", "quadrupole_coupling_size_MHz": 0.19, "highest_NQR_line_MHz": 0.144}, "H5": {"Vzz_1e21_V_per_m2": 2.73, "asymmetry": 0.03, "isotope": "2H", "quadrupole_coupling_size_MHz": 0.188, "highest_NQR_line_MHz": 0.143}, "H6": {"Vzz_1e21_V_per_m2": 2.78, "asymmetry": 0.03, "isotope": "2H", "quadrupole_coupling_size_MHz": 0.192, "highest_NQR_line_MHz": 0.146}, "C1": {"Vzz_1e21_V_per_m2": -3.78, "asymmetry": 0.03}, "C2": {"Vzz_1e21_V_per_m2": 2.43, "asymmetry": 0.08}, "C3": {"Vzz_1e21_V_per_m2": 2.3, "asymmetry": 0.17}, "O1": {"Vzz_1e21_V_per_m2": 12.2, "asymmetry": 0.26, "Vzz_axis": "towards a neighbouring S", "isotope": "17O", "quadrupole_coupling_size_MHz": 7.56, "highest_NQR_line_MHz": 2.24}, "O2": {"Vzz_1e21_V_per_m2": 12.2, "asymmetry": 0.24, "Vzz_axis": "towards a neighbouring S", "isotope": "17O", "quadrupole_coupling_size_MHz": 7.54, "highest_NQR_line_MHz": 2.23}, "O3": {"Vzz_1e21_V_per_m2": 16.9, "asymmetry": 0.1, "Vzz_axis": "towards a neighbouring S", "isotope": "17O", "quadrupole_coupling_size_MHz": 10.5, "highest_NQR_line_MHz": 3.14}, "O4": {"Vzz_1e21_V_per_m2": 11.7, "asymmetry": 0.29, "Vzz_axis": "towards a neighbouring S", "isotope": "17O", "quadrupole_coupling_size_MHz": 7.22, "highest_NQR_line_MHz": 2.13}, "S1": {"Vzz_1e21_V_per_m2": 1.76, "asymmetry": 0.78, "isotope": "33S", "quadrupole_coupling_size_MHz": 2.96, "highest_NQR_line_MHz": 1.63}, "S2": {"Vzz_1e21_V_per_m2": -21.3, "asymmetry": 0.46, "isotope": "33S", "quadrupole_coupling_size_MHz": 35.8, "highest_NQR_line_MHz": 18.5}, "F1": {"Vzz_1e21_V_per_m2": 27.4, "asymmetry": 0.03}, "F2": {"Vzz_1e21_V_per_m2": 27.2, "asymmetry": 0.02}, "F3": {"Vzz_1e21_V_per_m2": 27.3, "asymmetry": 0.03}}}, "ground_state": {"method": "r²SCAN+rVV10", "program": "dft", "energy_above_hull_meV_per_atom": 265, "magnetic_order": "none"}, "notes_on_the_results": {"notes": ["By Löwdin's projections, O1's p orbital along the axis of Vzz holds 1.45 electrons, and the two across it 1.77 each on average; O2's p orbital along the axis of Vzz holds 1.45 electrons, and the two across it 1.76 each on average; O3's p orbital along the axis of Vzz holds 1.36 electrons, and the two across it 1.81 each on average. These counts move charge from anions to cations, so they compare only between sites with like neighbours, and to about 0.03 electron. In our tests such counts followed large changes of a gradient, but not always those of about 10%.", "The remaining notes are on the crystal's structure and ground state.", "The crystal's relaxation moved far from the starting structure.", "Its volume ends 8% smaller than in the measured structure from which it began. The calculation leaves out thermal and zero-point expansion."]}, "run_times": {"this_property": ["r²SCAN+rVV10 single point with electric field gradients (74 atoms, 60 k-points): 32 s on 16 vCPUs (AMD EPYC).", "r²SCAN+rVV10 single point (74 atoms, 60 k-points): 57 s on 16 vCPUs (AMD EPYC).", "Together these used 24 vCPU-minutes."]}}